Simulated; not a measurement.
{"formula": "AuTe2F", "space_group": "Cm", "property": "one free layer's structure and bands, and the energy to peel it off the crystal", "method": {"name": "r²SCAN+rVV10", "program": "dft", "known_error": "In our tests its exfoliation energies lay within the wide scatter of measurements for three crystals and 35% under the one measurement for a fourth, the gaps of 11 monolayers were on average a fifth narrower than tunnelling spectra give on a substrate (which itself narrows them), and the ionisation energies of three dichalcogenides were within 0.15 eV of the usual values on a substrate, so that with the narrow gaps their affinities came out 0.4 to 0.6 eV too large, while wide-gap BN's ionisation energy was 1.5 eV too small."}, "notes": ["A layer's two faces differ, and the crystal's layers all point one way, so the free layer's energy includes that of the field across it, which the crystal lacks.", "X lies along the layer's a, and Y along its b.", "Here k is in the reciprocal vectors of the layer's cell.", "The layer is polar, so its ionisation energies and affinities are for its lower face and then its upper one, by the heights in its structure.", "The layer's values leave out spin–orbit coupling, which can narrow a gap by several tenths of an eV, and move its edges, where they have Au or Te states.", "The layer was relaxed with about 14 Å of vacuum between its images, keeping its symmetry, and wasn't tested for distortions or unstable vibrations. Its cell is converged to about 0.3% by its stress, with any steps made between relaxations in fixed cells.", "The space group and the ground state are the bulk crystal's, as are the sizes of the errors in the later notes, though their warnings about the method hold for the layer too."], "caution": "Some of these results are doubtful; see the notes after them.", "values": {"exfoliation_energy_meV_per_Å2": 29.0, "exfoliation_energy_meV_per_atom": 133, "layer_band_gap_eV": 0.96, "layer_gap_is_direct": false, "layer_least_direct_gap_eV": 1.21, "layer_valence_top_at": "a point near k = (0.06, 0.5)", "layer_conduction_bottom_at": "a point 0.5 of the way from Γ to X", "layer_ionisation_energy_eV": [6.76, 5.4], "layer_electron_affinity_eV": [5.8, 4.44], "layer_step_in_vacuum_level_eV": 1.37, "layer_magnetic_order": "none", "layer_thickness_between_outermost_nuclei_Å": 3.67, "layer_strain_when_freed_percent": {"least": -2.0, "greatest": -0.7}, "layer_spacing_in_the_crystal_Å": 5.34, "shortest_contact_between_layers_Å": 2.9}, "structure": {"free_layer": {"layer_group_in_its_standard_setting": "pm11", "cell": {"a": 3.966, "b": 4.499, "gamma": 90.0}, "columns": ["element", "x", "y", "height_Å"], "atoms": [["Au", 0.0, 0.1335, 0.709], ["Te", 0.5, 0.8595, -0.575], ["Te", 0.5, 0.4392, 1.836], ["F", 0.5, 0.203, -1.836]], "relaxed_in": "r²SCAN+rVV10"}, "bulk_crystal": {"cell": {"a": 10.976, "b": 3.994, "c": 4.589, "beta": 103.56}, "sites": [["Au", "2a", 0, 0, 0], ["Te", "2a", 0.3876, 0, 0.6532], ["Te", "2a", 0.6019, 0, 0.3617], ["F", "2a", 0.2529, 0, 0.9083]], "relaxed_in": "r²SCAN+rVV10", "starting_structure": "a calculated one from the Open Quantum Materials Database"}}, "ground_state": {"method": "r²SCAN+rVV10", "program": "dft", "energy_above_hull_meV_per_atom": 85, "magnetic_order": "none"}, "notes_on_the_results": {"notes": ["Where the edges lie is less sure than the gap, since other valleys may come close.", "The layer's gap in HSE06 isn't given, since that is set up only for a layer with a gap of its own whose two faces' vacuum levels differ by under 0.5 eV.", "In the DFT code's r²SCAN+rVV10, with no dipole correction, the layer's gap is 0.69 eV with spin–orbit coupling and 0.96 eV without. Without the dipole correction, the field of the layer's images can move both these results, so neither can be set against the 0.96 eV that it has with that correction.", "The gap with spin–orbit coupling isn't given as a value, since its run lacks a dipole correction.", "The shortest contact between the crystal's layers is Au–F, which may be partly a chemical bond, unlike those in the van der Waals crystals of our tests.", "The remaining notes are on the crystal's structure and ground state.", "The ground state's bands, in r²SCAN+rVV10, touch or overlap only slightly, and that functional can close a real gap."]}, "run_times": {"this_property": ["r²SCAN+rVV10 single point, 3 runs (4 atoms, 2,184 k-points): 30 to 36 s each on 16 vCPUs (AMD EPYC), summing to 1.7 min.", "r²SCAN+rVV10 single point, 3 runs (4 atoms, cell with vacuum): from 6 s (24 k-points) to 18 s (168 k-points) on 4 vCPUs (AMD EPYC), summing to 39 s.", "r²SCAN+rVV10 relaxation in a fixed cell, 4 runs (4 atoms, 168 k-points, cell with vacuum): from 15 s (6 steps) to 23 s (8 steps) on 16 vCPUs (AMD EPYC), summing to 72 s.", "r²SCAN+rVV10 single point with band energies, 8 runs (4 atoms, 30 k-points): from 10 s (bands at 27 k-points) to 26 s (bands at 59 k-points, cell with vacuum) on 4 vCPUs (AMD EPYC), summing to 2.2 min.", "r²SCAN+rVV10+SOC single point with band energies, 2 runs (4 atoms, 24 k-points, cell with vacuum): 12 s (bands at 18 k-points) and 13 s (with a search for the band edges over many further k-points) on 16 vCPUs (AMD EPYC).", "Together these used 64 vCPU-minutes."]}}